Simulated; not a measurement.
{"formula": "GdCo2In", "space_group": "Pmma", "property": "plasma frequency and Fermi velocity", "method": {"name": "r²SCAN", "program": "The DFT code and BoltzTraP2 26.3.1", "known_error": "In our tests on 28 metals, its plasma frequencies missed the measured ones by 13% in the median and were mostly too high, most of all in the magnets Fe and FeSn, at 1.7 and 2.6 times the measured."}, "notes": ["BoltzTraP2 interpolated the bands from 2160 irreducible k-points. The sums over the Fermi surface are at 300 K, without spin–orbit coupling. The plasma frequency is Drude's, unscreened. All electrons are taken to have one mean free path λ, which isn't calculated. Correlations that make electrons heavier are left out.", "These are the figures of the magnetic order that is given, and can change much with that order.", "The remaining notes are on the crystal's structure and ground state.", "r²SCAN puts the magnetic metals Cr, Fe and Co too low in energy beside many of their compounds, so one that has been made can seem unstable, most of all where that element is among its competing phases.", "r²SCAN can give a metal moments that are too large, or that the real one lacks, and can choose the wrong order."], "structure": {"cell": {"a": 5.023, "b": 4, "c": 7.334}, "sites": [["Gd", "2e", 0.25, 0, 0.2902], ["Co", "2b", 0, 0.5, 0], ["Co", "2e", 0.25, 0, 0.9185], ["In", "2f", 0.25, 0.5, 0.6503]], "relaxed_in": "r²SCAN", "starting_structure": "a calculated one from the Open Quantum Materials Database"}, "values": {"plasma_frequency_eV": 2.73, "rms_fermi_velocity_1e5_m_per_s": 3.0, "resistivity_times_mean_free_path_1e-16_ohm_m2": 21.3, "lowest_plasma_frequency_eV": 1.57, "highest_plasma_frequency_eV": 3.39, "resistivity_times_mean_free_path_along_best_axis_1e-16_ohm_m2": 15.1, "resistivity_times_mean_free_path_along_worst_axis_1e-16_ohm_m2": 57.7}, "ground_state": {"method": "r²SCAN", "program": "dft", "energy_above_hull_meV_per_atom": 38, "magnetic_order": "antiferromagnetic"}, "notes_on_the_results": {"notes": ["The plasma frequency is 3.39 eV along b, 2.88 along a and 1.57 along c, with a root mean square of 2.73. On their own k-mesh, these sums have 0.58 states per eV and atom at the Fermi level.", "The resistivity times λ is 15.1 × 10⁻¹⁶ Ω m² along b, 17.4 along a and 57.7 along c, with a harmonic mean of 21.3."]}, "run_times": {"this_property": ["r²SCAN single point with band energies, 18 runs (16 atoms, 288 k-points, spin-polarised): from 37 s (bands at 60 k-points) to 2.1 min (bands at 294 k-points) on 16 vCPUs (AMD EPYC), summing to 24 min.", "BoltzTraP2, band interpolation and Boltzmann transport, 5 runs (16 atoms): from 3 s (20 bands, 60 irreducible k-points) to 31 s (22 bands, 2,160 irreducible k-points) on 4 vCPUs, summing to 51 s.", "Together these used 6.4 vCPU-hours."]}}